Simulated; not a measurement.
{"formula": "Fe3(PO4)2", "space_group": "P2_1/c", "property": "electronic permittivity and Born charges", "method": {"name": "HSE06 perturbation theory, with the ions held, on the structure from r²SCAN+U (U = 2.5 eV on Fe), in its magnetic order and averaged over that order's domains", "program": "dft", "known_error": "In our tests of HSE06 on 15 magnetic insulators, beside four in which it gave no value or didn't finish, the electronic permittivity was typically 6% from the measured one, and no crystal's mean error was much over 10%, except in two compounds of Eu, whose values were 20 and 51% too high."}, "notes": ["The indices and the reflectance, at normal incidence, hold well below the gap and above the vibrations, and the polarisability is by Clausius and Mossotti's relation. A single permittivity is a mean over directions, and the single index and the reflectance follow from the mean electronic permittivity. The principal indices are listed lowest first, and the birefringence is their spread.", "Tensors have x along a and y in the plane of a and b, and a Born tensor is that of the atom at its site's listed position, with a row for each direction of the field. An element's sites are numbered in the structure's order.", "The structure's stability wasn't tested in HSE06.", "The remaining notes are on the crystal's structure and ground state.", "A real form can lie above another if it is made at high pressure or temperature. DFT can also misrank two forms, as r²SCAN puts rutile above anatase, and hcp Co above bcc.", "In our tests on oxides, the gap in r²SCAN with a U missed measured ones by 0.5 eV on average, and was about as often too wide as too narrow.", "r²SCAN+U can choose the wrong magnetic order, or give one to a crystal that really has none."], "caution": "The crystal's structure or ground state is in some doubt; see the notes after the results.", "values": {"electronic_permittivity": 3.05, "refractive_index": 1.75, "principal_refractive_indices": [1.742, 1.742, 1.757], "birefringence": 0.015, "reflectance_below_the_gap": 0.074, "electronic_polarisability_Å3_per_formula_unit": 14.7, "electronic_permittivity_tensor": [[3.07, 0, -0.03], [0, 3.03, 0], [-0.03, 0, 3.06]], "born_charges_e": [{"site": "Fe1", "mean": 2.43, "tensor": [[2.32, -0.16, 0.11], [-0.13, 2.84, -0.11], [0.04, -0.14, 2.12]]}, {"site": "Fe2", "mean": 2.41, "tensor": [[2.38, -0.06, -0.05], [-0.08, 1.85, -0.04], [-0.04, -0.07, 3.0]]}, {"site": "Fe3", "mean": 2.37, "tensor": [[2.28, -0.24, -0.07], [-0.36, 2.42, -0.24], [-0.08, -0.1, 2.42]]}, {"site": "P1", "mean": 3.65, "tensor": [[3.69, 0.2, -0.05], [0.01, 3.65, -0.06], [-0.06, 0.14, 3.62]]}, {"site": "P2", "mean": 3.68, "tensor": [[3.9, -0.04, -0.15], [0.14, 3.76, -0.17], [-0.08, 0.08, 3.38]]}, {"site": "O1", "mean": -1.85, "tensor": [[-2.17, -0.41, -0.06], [-0.37, -2.21, -0.04], [0.04, -0.01, -1.16]]}, {"site": "O2", "mean": -1.88, "tensor": [[-1.29, 0.02, -0.15], [-0.02, -2.08, -0.58], [-0.12, -0.55, -2.28]]}, {"site": "O3", "mean": -1.71, "tensor": [[-1.39, 0.2, -0.01], [0.22, -1.83, 0.59], [0.02, 0.51, -1.92]]}, {"site": "O4", "mean": -1.83, "tensor": [[-2.2, -0.67, 0.08], [-0.74, -1.69, -0.19], [0.01, -0.26, -1.6]]}, {"site": "O5", "mean": -1.84, "tensor": [[-1.86, 0.09, -0.25], [0.03, -1.08, 0], [-0.26, 0.01, -2.59]]}, {"site": "O6", "mean": -1.84, "tensor": [[-1.97, 0.12, 0.55], [0.08, -1.2, -0.04], [0.62, -0.09, -2.36]]}, {"site": "O7", "mean": -1.79, "tensor": [[-1.67, -0.35, -0.17], [-0.22, -2.49, 0], [-0.2, -0.02, -1.2]]}, {"site": "O8", "mean": -1.8, "tensor": [[-2.02, 0.81, 0.2], [0.8, -1.95, 0.11], [0.11, 0.15, -1.43]]}]}, "measured": ["Measured on Fe3(PO4)2 (sarcopside, P21/c): refractive index 1.728 (at 589 nm, middle principal value, natural mineral).", "Measured on Fe3(PO4)2 (sarcopside, P21/c): refractive index 1.675 (at 589 nm, least principal value, natural mineral)."], "structure": {"cell": {"a": 8.893, "b": 11.179, "c": 6.181, "beta": 99.75}, "sites": [["Fe", "4e", 0.0717, 0.1169, 0.1283], ["Fe", "4e", 0.2749, 0.0859, 0.6677], ["Fe", "4e", 0.3621, 0.6931, 0.6179], ["P", "4e", 0.0939, 0.6348, 0.891], ["P", "4e", 0.3966, 0.0877, 0.1946], ["O", "4e", 0.0561, 0.2057, 0.6079], ["O", "4e", 0.0746, 0.5617, 0.6746], ["O", "4e", 0.1317, 0.5607, 0.0982], ["O", "4e", 0.2254, 0.7235, 0.8739], ["O", "4e", 0.2747, 0.0878, 0.9832], ["O", "4e", 0.3023, 0.126, 0.3704], ["O", "4e", 0.4663, 0.5385, 0.7378], ["O", "4e", 0.479, 0.6791, 0.3257]], "relaxed_in": "r²SCAN+U (U = 2.5 eV on Fe)", "starting_structure": "a measured one from the Crystallography Open Database"}, "ground_state": {"method": "r²SCAN+U", "program": "dft", "energy_above_hull_meV_per_atom": 15, "magnetic_order": "ferrimagnetic"}, "notes_on_the_results": {"notes": ["The remaining notes are on the crystal's structure and ground state.", "The crystal lies 15 meV per atom above another structure of this formula, a measured one (COD 9017503) in space group P2_1/c too but with its atoms arranged differently.", "Its opposed Fe moments are equal, as in an antiferromagnet, and it counts as ferrimagnetic only because no symmetry relates their sites."]}, "run_times": {"this_property": ["HSE06 single point (52 atoms, 6 k-points, spin-polarised): 25 min on 16 vCPUs (Intel Xeon).", "HSE06 DFPT permittivity and Born charges with their ground state (52 atoms, 6 k-points, spin-polarised): 52 min on 32 vCPUs (AMD EPYC).", "Together these used 34 vCPU-hours."]}}